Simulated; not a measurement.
{"formula": "Ca6TiO8", "space_group": "Fm-3m", "property": "phonon spectrum", "method": {"name": "harmonic phonons by finite displacements in r²SCAN", "program": "The DFT code for the forces and phonopy 4.13 for the interpolation, with our own scripts for the force constants and sums", "known_error": "In our tests of r²SCAN on insulators without moments, the highest optical frequency at Γ, without any longitudinal shift, was typically 1.3% from the measured one (91 crystals) and the entropy at 298 K 1.2% (62), with nine in ten within about 6 and 4%, but one soft polar mode was 30% too low."}, "notes": ["The force constants are from frozen waves at 6 distinct wavevectors, on a superlattice that is at least 18 Å across.", "The LO–TO splitting is from Born charges and ε∞ found by perturbation theory with r²SCAN.", "The optical frequencies at Γ are without the shift of the longitudinal modes.", "The sums over the modes are given whether or not the crystal survives to each temperature, and leave out anharmonicity and thermal expansion.", "An instability between the calculated wavevectors could be missed, as could a weak one to a uniform strain.", "The Debye temperature is that of a Debye spectrum with the same mean frequency, and can lie far from the usual one, which rests on the sound waves.", "The dispersion's lines are in the reciprocal axes of the conventional cell, and run from Γ up to the wave that doubles the primitive cell. A point with * is interpolated, which is least sure for the lowest branches, and can make a real mode imaginary. At ζ = 0 the longitudinal modes have their shift for that direction.", "The remaining notes are on the crystal's structure and ground state.", "In a wide-gap oxide of Ti, V, Nb, Ta, Mo or W, the gap in r²SCAN is typically 0 to 15% below the measured edge of absorption, by our tests."], "structure": {"cell": {"a": 9.416}, "sites": [["Ca", "24d", 0, 0.25, 0.25], ["Ti", "4a", 0, 0, 0], ["O", "8c", 0.25, 0.25, 0.25], ["O", "24e", 0.2131, 0, 0]], "relaxed_in": "r²SCAN", "starting_structure": "a calculated one from the Alexandria database"}, "values": {"has_imaginary_modes": false, "highest_frequency_cm-1": 614, "optical_frequencies_at_gamma_cm-1": [131, 131, 131, 184, 184, 184, 204, 204, 204, 213, 213, 252, 252, 252, 303, 303, 303, 322, 322, 322, 338, 338, 338, 354, 354, 354, 370, 370, 370, 379, 379, 404, 416, 416, 416, 454, 454, 454, 514, 514, 514, 587], "highest_longitudinal_frequency_at_gamma_cm-1": 614, "frequencies_at_zone_boundary_cm-1": {"L": [111, 111, 132, 152, 152, 173, 173, 191, 202, 232, 240, 240, 243, 243, 254, 254, 268, 272, 272, 315, 318, 318, 323, 343, 343, 343, 344, 362, 362, 362, 362, 372, 394, 394, 397, 405, 405, 449, 476, 476, 478, 478, 538, 596, 600], "X": [122, 122, 140, 154, 154, 175, 175, 211, 215, 215, 231, 232, 234, 238, 279, 279, 280, 280, 283, 311, 312, 312, 321, 338, 344, 344, 354, 354, 362, 362, 366, 370, 383, 401, 402, 422, 422, 422, 422, 508, 509, 514, 514, 544, 594]}, "dispersion_cm-1": {"(ζ, 0, 0)": {"ζ = 0": [0, 0, 0, 131, 131, 131, 184, 184, 190, 204, 204, 204, 213, 213, 252, 252, 276, 303, 303, 322, 322, 322, 338, 338, 338, 338, 354, 354, 370, 370, 370, 379, 379, 402, 404, 416, 416, 447, 454, 454, 514, 514, 514, 587, 614], "ζ = 1/2": [80, 80, 137, 138, 144, 144, 181, 181, 212, 214, 214, 216, 219, 225, 256, 256, 287, 298, 298, 316, 316, 322, 336, 342, 342, 354, 358, 358, 362, 372, 372, 377, 382, 388, 400, 402, 402, 442, 442, 465, 514, 518, 518, 584, 597], "ζ = 1": [122, 122, 140, 154, 154, 175, 175, 211, 215, 215, 231, 232, 234, 238, 279, 279, 280, 280, 283, 311, 312, 312, 321, 338, 344, 344, 354, 354, 362, 362, 366, 370, 383, 401, 402, 422, 422, 422, 422, 508, 509, 514, 514, 544, 594]}, "(ζ, ζ, 0)": {"ζ = 0": [0, 0, 0, 131, 131, 131, 184, 184, 190, 204, 204, 204, 213, 213, 252, 252, 276, 303, 303, 322, 322, 322, 338, 338, 338, 338, 354, 354, 370, 370, 370, 379, 379, 402, 404, 416, 416, 447, 454, 454, 514, 514, 514, 587, 614], "ζ = 1/2": [110, 117, 138, 139, 153, 179, 184, 187, 199, 210, 215, 224, 244, 252, 254, 258, 272, 293, 297, 316, 316, 318, 323, 337, 344, 347, 349, 358, 361, 362, 372, 372, 383, 386, 397, 410, 424, 437, 453, 475, 477, 507, 542, 584, 597], "ζ = 1": [122, 122, 140, 154, 154, 175, 175, 211, 215, 215, 231, 232, 234, 238, 279, 279, 280, 280, 283, 311, 312, 312, 321, 338, 344, 344, 354, 354, 362, 362, 366, 370, 383, 401, 402, 422, 422, 422, 422, 508, 509, 514, 514, 544, 594]}, "(ζ, ζ, ζ)": {"ζ = 0": [0, 0, 0, 131, 131, 131, 184, 184, 190, 204, 204, 204, 213, 213, 252, 252, 276, 303, 303, 322, 322, 322, 338, 338, 338, 338, 354, 354, 370, 370, 370, 379, 379, 402, 404, 416, 416, 447, 454, 454, 514, 514, 514, 587, 614], "ζ = 1/4*": [71, 71, 120, 131, 143, 143, 184, 184, 203, 204, 217, 217, 222, 222, 257, 257, 283, 294, 294, 318, 319, 319, 334, 341, 342, 342, 361, 361, 361, 371, 371, 385, 387, 387, 395, 403, 403, 445, 455, 455, 506, 506, 528, 588, 611], "ζ = 1/2": [111, 111, 132, 152, 152, 173, 173, 191, 202, 232, 240, 240, 243, 243, 254, 254, 268, 272, 272, 315, 318, 318, 323, 343, 343, 343, 344, 362, 362, 362, 362, 372, 394, 394, 397, 405, 405, 449, 476, 476, 478, 478, 538, 596, 600]}}, "density_of_states": {"bin_width_cm-1": 40, "percent_of_modes": [0, 1, 2, 8, 7, 10, 9, 12, 14, 14, 6, 5, 4, 3, 4, 1]}, "mean_frequency_cm-1": 321, "mean_frequency_by_element_cm-1": {"Ca": 239, "Ti": 300, "O": 386}, "debye_temperature_of_the_mean_frequency_K": 616, "widest_gap_cm-1": 0, "zero_point_energy_meV_per_atom": 59.7, "vibrational_free_energy_meV_per_atom": {"50 K": 60, "100 K": 59, "200 K": 51, "298 K": 36, "600 K": -49, "1000 K": -218}, "vibrational_entropy_J_per_K_mol_atoms": {"50 K": 0.5, "100 K": 3.2, "200 K": 11.4, "298 K": 18.7, "600 K": 34.2, "1000 K": 46.5}, "isochoric_heat_capacity_J_per_K_mol_atoms": {"50 K": 1.6, "100 K": 7.2, "200 K": 16.2, "298 K": 20.2, "600 K": 23.6, "1000 K": 24.4}, "isochoric_specific_heat_at_298_K_J_per_g_K": 0.728, "mean_on_site_force_constant_N_per_m": {"Ca": 154, "Ti": 306, "O": 150}, "rms_displacement_along_one_axis_at_298_K_Å": {"Ca": 0.074, "Ti": 0.062, "O": 0.074}, "rms_displacement_along_one_axis_at_0_K_Å": {"Ca": 0.045, "Ti": 0.039, "O": 0.055}}, "ground_state": {"method": "r²SCAN", "program": "dft", "energy_above_hull_meV_per_atom": 15, "magnetic_order": "none"}, "notes_on_the_results": {"notes": ["The zone's boundary is listed only where a wave doubles the cell. The softest mode there has 66% of its kinetic energy on Ca, 19% on O and 15% on Ti, and moves the atoms mostly across the wavevector. Ca moves furthest.", "The spectrum has no gap wider than 6 cm⁻¹."]}, "run_times": {"this_property": ["r²SCAN single point, 7 runs (15 atoms, 4×4×4 k-mesh): 7 to 14 s each on 4 vCPUs, summing to 74 s.", "r²SCAN single point, 26 runs: from 10 s (30 atoms, 32 k-points) to 66 s (60 atoms, 16 k-points) on 16 vCPUs, summing to 11 min.", "r²SCAN single point (60 atoms, 16 k-points): 3 s on one H100 GPU.", "r²SCAN DFPT permittivity and Born charges with their ground state (15 atoms, 4×4×4 k-mesh, further k-points of its own for the field's response): 10 s on 16 vCPUs (AMD EPYC).", "phonopy, phonon spectrum and thermal properties from given force constants (15 atoms): 6 s on 4 vCPUs (Intel Xeon).", "phonopy, phonon density of states from given force constants (15 atoms): 3 s on 4 vCPUs (Intel Xeon).", "phonopy, phonon dispersion from given force constants (15 atoms): 2 s on 4 vCPUs (Intel Xeon).", "Together these used 3.0 vCPU-hours and 3 s of an H100."]}}